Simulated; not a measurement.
{"formula": "AlO(OH)", "space_group": "Pnma", "property": "the elastic constants, and the bulk, shear and Young's moduli, in a hybrid", "method": {"name": "small strains in a hybrid, starting from the crystal as relaxed in B3LYP", "program": "dft", "run_in": "B3LYP", "as_run": ["The DFT code strained the relaxed crystal in B3LYP. Its stresses are corrected for a coarse k-mesh by runs of r²SCAN."], "in_general": "The crystal is strained slightly along each independent direction, in the hybrid that relaxed it and its own magnetic order. Each cell's atoms are relaxed on a coarse k-mesh, and r²SCAN's change of stress on a fine one corrects for that, except in a magnetic or correlated insulator, or where a strain nearly closes r²SCAN's gap. The moduli are Hill's means at 0 K. The DFT code relaxes the crystal and each strained cell's atoms, and gives the stresses. Our own scripts combine them and fit the constants."}, "notes": ["The DFT code strained the relaxed crystal in B3LYP. Its stresses are corrected for a coarse k-mesh by runs of r²SCAN."], "structure": {"cell": {"a": 9.478, "b": 2.861, "c": 4.454}, "sites": [["Al", "4c", 0.1459, 0.25, 0.0459], ["O", "4c", 0.3005, 0.25, 0.7856], ["O", "4c", 0.4462, 0.25, 0.3066], ["H", "4c", 0.4142, 0.25, 0.0966]], "relaxed_in": "B3LYP", "starting_structure": "a measured one from the Crystallography Open Database"}, "values": {"bulk_modulus_in_GPa": 144, "shear_modulus_in_GPa": 113, "Young's_modulus_in_GPa": 268}, "notes_on_the_results": {"notes": ["Elastic constants in GPa (atoms relaxed under strains of about 1%, x along a and y in the plane of a and b): C₁₁ = 306, C₁₂ = 98.0, C₁₃ = 60.7, C₂₂ = 384, C₂₃ = 42.7, C₃₃ = 238, C₄₄ = 97.0, C₅₅ = 109, C₆₆ = 122.", "A polycrystal, by Hill's mean: bulk modulus 144 GPa, shear modulus 113 GPa, Young's modulus 268 GPa, Poisson's ratio 0.19.", "Held at B3LYP's lattice and not its own, and with its atoms relaxed, r²SCAN gives a bulk modulus of 135 GPa and a shear modulus of 113 GPa."]}, "run_times": {"this_calculation": ["r²SCAN relaxation in a fixed cell for the elastic constants, 7 runs (16 atoms, 160 k-points): from 7 s (6 steps) to 19 s (5 steps) on 16 vCPUs, summing to 85 s.", "B3LYP relaxation in a fixed cell for the elastic constants, 6 runs (16 atoms, 24 k-points): from 6 s (3 steps) to 8 s (4 steps) on 16 vCPUs (AMD EPYC), summing to 42 s.", "r²SCAN single point for the elastic constants, 12 runs (16 atoms): from 3 s (24 k-points) to 7 s (160 k-points) on 4 vCPUs (AMD EPYC), summing to 60 s.", "Together these used 38 vCPU-minutes."]}}